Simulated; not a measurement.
{"material": "amorphous Si₉₅P₅ oxide", "family": "silicate glasses and oxynitrides", "design": {"base": "Si", "second": "P", "second_percent": 5, "third": null, "third_percent": 0, "fourth": null, "fourth_percent": 0, "nitrogen": 0}, "nominal_atomic_percent": {"O": 66.94, "P": 1.65, "Si": 31.4}, "method": "One cell of this glass, which learned potentials quenched from the melt and DFT then relaxed. One cell's values scatter about the glass's. Springs kept the hot anions from pairing. So fast a quench leaves more disorder than a real glass has, and the composition may really crystallise or unmix. VASP then calculated the cells in r²SCAN+rVV10 at one k-point, without spin. A cell counts as relaxed if no force is over 0.15 eV/Å. A learned potential proposes how the ions follow a strain or a field, and directions in which it slides are pinned. That can leave one cell's modulus a fifth too high. The moduli are Voigt's averages, an upper bound. Neighbours are counted within 1.32 times the cation's usual distance to its three nearest anions, and their means are over the cations. The mean bond length averages each kind of bond's median. The formation energy is from the elements' crystals and molecules, whose runs had their own cutoff and k-meshes, with no correction. The electrons' responses are plain r²SCAN's. The spectrum is of independent electrons on a finer mesh, with the empty bands raised by HSE06's shift. Tauc's line is fitted where α is 30,000 to 200,000 per cm, and no gap is given where it ends well below the cells' lowest transitions. The index is at 633 nm, from ε∞ in a finite field, with that spectrum's dispersion.", "check_against_measurements": {"summary": "Against measurements on dense films and bulk glasses of oxides and oxynitrides, this method's mean error, and its root-mean-square error in a change, were: density 1% low and 5% (45 cases); Young's modulus 18% low and 21% (29 cases); index 1% high and 3% (34 cases); dielectric constant κ 3% low and 37% (76 cases); Tauc gap 13% low and 23% (31 cases, and 1 with no value). Over amorphous materials of all sorts, they were 1% high and 2% for 50 bond lengths, and 1% high and 13% for 53 coordination numbers. No formation energy or thermal conductivity was compared.", "properties": {"density": {"bar": "met", "least_change_taken_as_resolved": "12%"}, "Young's modulus": {"bar": "missed, with an error in a change of 21% (23% among films), against a bar of 11% and 64% for predicting no change", "least_change_taken_as_resolved": "26%"}, "refractive index": {"bar": "missed, with an error in a change of 4.1% among films, against a bar of 3.5% and 19% for predicting no change", "least_change_taken_as_resolved": "7%"}, "dielectric constant κ": {"bar": "missed, with an error in a change of 37% (45% among films), against a bar of 15% and 90% for predicting no change", "least_change_taken_as_resolved": "45%"}, "Tauc gap": {"bar": "missed, with an error in a change of 23%, against a bar of 9% and 39% for predicting no change", "least_change_taken_as_resolved": "26%"}, "mean bond length": {"bar": "missed, with an error in a change of 2.7% among films, against a bar of 2% and 22% for predicting no change", "least_change_taken_as_resolved": "4%"}, "mean coordination number": {"bar": "missed, with an error in a change of 13% (15% among films), against a bar of 10% and 69% for predicting no change", "least_change_taken_as_resolved": "17%"}}}, "atoms_in_the_cell": {"O": 67, "P": 2, "Si": 31}, "density_g_per_cm3": 2.243, "youngs_modulus_gpa": 54.558, "mean_coordination": 3.97, "mean_bond_length_angstrom": 1.62, "formation_energy_ev_per_atom": -2.876, "bulk_modulus_gpa": 37.404, "shear_modulus_gpa": 21.703, "failures": [], "structure_from_the_learned_potential": {"cubic_cell_side_angstrom": 11.423, "positions_angstrom": {"O": [[9.482, 2.01, 7.223], [10.694, 7.134, 6.255], [3.232, 7.063, 9.001], [3.646, 11.333, 10.119], [2.814, 2.014, 7.904], [3.466, 5.863, 4.473], [5.867, 11.373, 1.283], [4.549, 2.874, 0.729], [11.06, 8.376, 10.976], [8.378, 4.92, 0.94], [10.243, 9.883, 8.901], [6.261, 5.601, 5.504], [10.537, 8.798, 4.216], [0.137, 0.348, 7.192], [3.183, 4.956, 11.181], [1.067, 9.701, 2.788], [10.669, 10.857, 11.257], [5.311, 7.615, 4.485], [6.283, 11.147, 10.131], [7.179, 2.208, 8.491], [1.532, 8.036, 4.625], [5.779, 7.359, 9.535], [5.762, 5.21, 0.377], [8.339, 0.263, 0.484], [4.311, 6.99, 2.217], [11.355, 7.042, 8.759], [9.262, 9.327, 6.506], [8.382, 7.252, 5.148], [5.235, 11.033, 3.848], [1.055, 2.756, 9.797], [10.294, 4.02, 10.565], [4.747, 2.037, 3.296], [7.92, 8.778, 8.82], [3.819, 9.756, 2.15], [2.597, 10.936, 7.039], [0.787, 6.073, 11.039], [6.348, 7.964, 6.849], [9.506, 6.375, 10.497], [3.899, 1.208, 5.583], [7.747, 6.312, 7.728], [0.788, 9.062, 7.295], [0.513, 3.013, 7.265], [6.797, 2.083, 11.091], [1.498, 2.941, 4.015], [0.04, 1.071, 2.792], [1.325, 10.044, 9.834], [8.177, 11.228, 7.853], [3.532, 8.825, 10.822], [10.911, 1.834, 5.106], [6.84, 6.425, 2.495], [2.483, 4.55, 8.338], [6.227, 8.958, 2.406], [4.917, 0.488, 7.905], [4.231, 6.098, 6.863], [9.342, 1.226, 9.7], [4.738, 9.451, 8.673], [1.696, 6.566, 6.933], [3.907, 4.385, 2.573], [6.469, 3.773, 2.402], [5.215, 3.686, 9.757], [0.783, 10.44, 5.102], [10.692, 1.868, 0.354], [7.79, 4.295, 9.922], [1.962, 5.916, 2.001], [1.002, 3.78, 0.765], [2.731, 0.314, 3.328], [2.083, 10.839, 0.73]], "P": [[0.677, 9.14, 4.197], [0.432, 1.958, 3.873]], "Si": [[11.032, 6.91, 10.324], [5.694, 7.508, 2.9], [6.89, 5.102, 1.559], [4.618, 4.203, 11.197], [1.765, 5.198, 0.552], [2.649, 10.231, 10.761], [4.13, 0.786, 4.056], [7.236, 6.713, 6.186], [1.728, 3.115, 8.354], [2.921, 6.018, 7.796], [11.184, 9.78, 10.213], [9.698, 8.134, 5.5], [0.07, 3.072, 11.069], [8.97, 4.89, 10.846], [4.952, 10.968, 9.213], [4.94, 3.218, 2.274], [8.516, 1.311, 8.316], [1.079, 10.526, 6.721], [4.758, 6.309, 5.348], [3.55, 0.83, 7.108], [6.901, 7.608, 8.368], [5.336, 10.3, 2.398], [0.444, 7.472, 7.298], [2.402, 10.532, 2.276], [11.0, 1.811, 6.754], [8.897, 9.791, 8.019], [6.736, 3.075, 9.79], [4.312, 8.132, 9.543], [3.343, 5.85, 2.851], [6.788, 0.503, 0.06], [9.728, 0.717, 11.195]]}}, "structure_relaxed_by_dft": {"cubic_cell_side_angstrom": 11.406, "positions_angstrom": {"O": [[9.471, 2.0, 7.199], [10.68, 7.117, 6.231], [3.223, 7.049, 8.997], [3.656, 11.322, 10.105], [2.815, 1.996, 7.911], [3.453, 5.859, 4.472], [5.844, 11.364, 1.281], [4.52, 2.879, 0.716], [11.047, 8.376, 10.951], [8.369, 4.903, 0.939], [10.232, 9.878, 8.88], [6.248, 5.581, 5.489], [10.521, 8.789, 4.203], [0.145, 0.339, 7.191], [3.174, 4.973, 11.163], [1.053, 9.69, 2.78], [10.656, 10.859, 11.234], [5.301, 7.609, 4.488], [6.29, 11.114, 10.117], [7.159, 2.212, 8.46], [1.532, 8.014, 4.594], [5.772, 7.334, 9.535], [5.756, 5.204, 0.37], [8.32, 0.28, 0.499], [4.299, 6.995, 2.215], [11.323, 7.021, 8.738], [9.253, 9.306, 6.496], [8.361, 7.234, 5.135], [5.232, 11.022, 3.851], [1.055, 2.739, 9.795], [10.287, 4.028, 10.543], [4.717, 2.036, 3.28], [7.911, 8.758, 8.813], [3.807, 9.741, 2.152], [2.608, 10.908, 7.028], [0.777, 6.073, 11.016], [6.333, 7.937, 6.845], [9.476, 6.378, 10.479], [3.89, 1.22, 5.582], [7.745, 6.287, 7.722], [0.796, 9.033, 7.287], [0.519, 3.005, 7.259], [6.764, 2.085, 11.058], [1.552, 2.909, 4.03], [0.065, 1.096, 2.765], [1.331, 10.041, 9.808], [8.155, 11.209, 7.838], [3.528, 8.816, 10.818], [10.942, 1.811, 5.092], [6.825, 6.41, 2.496], [2.48, 4.533, 8.345], [6.221, 8.949, 2.405], [4.929, 0.477, 7.89], [4.229, 6.08, 6.864], [9.317, 1.233, 9.686], [4.735, 9.425, 8.662], [1.697, 6.538, 6.922], [3.894, 4.395, 2.563], [6.45, 3.757, 2.392], [5.196, 3.703, 9.722], [0.789, 10.409, 5.099], [10.66, 1.884, 0.367], [7.776, 4.29, 9.9], [1.949, 5.936, 1.996], [1.004, 3.786, 0.772], [2.717, 0.302, 3.345], [2.079, 10.838, 0.728]], "P": [[0.675, 9.122, 4.186], [0.475, 1.946, 3.865]], "Si": [[11.004, 6.908, 10.305], [5.685, 7.5, 2.901], [6.881, 5.088, 1.557], [4.602, 4.21, 11.167], [1.756, 5.209, 0.551], [2.649, 10.225, 10.745], [4.119, 0.789, 4.058], [7.228, 6.685, 6.18], [1.728, 3.098, 8.354], [2.919, 5.996, 7.795], [11.172, 9.781, 10.191], [9.679, 8.117, 5.482], [0.072, 3.074, 11.063], [8.955, 4.885, 10.824], [4.96, 10.944, 9.199], [4.914, 3.217, 2.263], [8.497, 1.313, 8.294], [1.087, 10.499, 6.72], [4.747, 6.296, 5.346], [3.557, 0.823, 7.104], [6.895, 7.583, 8.366], [5.325, 10.29, 2.398], [0.444, 7.445, 7.282], [2.388, 10.521, 2.274], [10.992, 1.801, 6.739], [8.881, 9.776, 8.007], [6.713, 3.079, 9.757], [4.306, 8.113, 9.541], [3.326, 5.857, 2.851], [6.772, 0.507, 0.06], [9.707, 0.729, 11.183]]}}, "run_times": ["melt and quench on the learned potential PET-MAD-S 1.6 (with VASP's single points, to correct its pressure), 5 runs (100 atoms): 3,804 to 7,170 s each on 4 vCPUs (AMD EPYC, Intel Xeon).", "r²SCAN+rVV10 relaxation in VASP, 6 runs (99 to 100 atoms): 264 to 518 s each on 16 vCPUs (AMD EPYC, Intel Xeon).", "r²SCAN response to a field in VASP, 4 runs (99 to 100 atoms): 648 to 1,640 s each on 16 vCPUs (AMD EPYC, Intel Xeon).", "r²SCAN response to a field in VASP (again, by damped steps, as the Born charges had missed their sum rule), 3 runs (99 to 100 atoms): 915 to 2,924 s each on 16 vCPUs (AMD EPYC, Intel Xeon).", "r²SCAN+rVV10 force constants in VASP, 4 runs (99 to 100 atoms): 518 to 717 s each on 16 vCPUs (AMD EPYC, Intel Xeon).", "r²SCAN+rVV10 elastic constants in VASP, 6 runs (99 to 100 atoms): 817 to 1,442 s each on 16 vCPUs (AMD EPYC).", "HSE06 levels in VASP, 4 runs (99 to 100 atoms): 117 to 160 s each on 16 vCPUs (AMD EPYC).", "r²SCAN optical spectrum in VASP, 4 runs (99 to 100 atoms): 417 to 1,061 s each on 16 vCPUs (AMD EPYC).", "melt and quench on the learned potential PET-MAD-S 1.6 (99 atoms): 6,777 s on 4 vCPUs (AMD EPYC)."]}